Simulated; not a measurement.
{"series": "Ions by the loss of NH2 from Ta(NH2)X, in the gas", "what_changes": "the ligand X", "about": "These values are gathered from the members' own records, and the series may have further members that aren't given here. A pair of members is compared in the methods that have both. The methods disagree on it if two put it in opposite orders, each by more than any stated margin, and it's otherwise too close to tell if one is within that margin. Signs are counted likewise. A percentage is null where the mean size is within the margin. Agreement between methods doesn't show that they're right.", "quantities": [{"quantity": "the threshold at 0 K of dissociative attachment, with the electron on what is lost, in eV", "methods_and_checks": ["A threshold is the least energy that an electron has to bring for the parts at rest, with no barrier or resonance calculated, and a negative one means that the step gives out energy. Single points in PySCF, in a triple-zeta basis with diffuse functions (quadruple zeta for CCSD(T)), on ωB97X-D3(BJ) structures, with a shared spin–orbit shift and, unless the value is vertical, zero-point energy. A member may never have been made. Each ion has the lowest form that any start reached. Other isomers weren't searched for, and may lie lower. Thresholds of attachment aren't checked against measurements."], "members": [{"member": "e⁻ + TaF(NH2) → TaF + NH2⁻ (X = F)", "note": "The methods disagree on the spin of TaF(NH2): the quartet is lower in PBE0-D3(BJ), by up to 0.08 eV. The relaxed TaF(NH2) is taken as the doublet in every method. In the reference determinant of B2GP-PLYP-D3(BJ), TaF(NH2) is a mixture of spins (⟨S²⟩ is 1.31, against 0.75 for a pure doublet), which makes B2GP-PLYP-D3(BJ) less sure. Its own record has more doubts.", "ωB97M-V": 3.82, "PBE0-D3(BJ)": 4.0, "r²SCAN-D4": 4.21, "B2GP-PLYP-D3(BJ)": 3.92, "CCSD(T)": 3.7}, {"member": "e⁻ + TaCl(NH2) → TaCl + NH2⁻ (X = Cl)", "note": "The methods disagree on the spin of TaCl(NH2): the quartet is lower in PBE0-D3(BJ) and r²SCAN-D4, by up to 0.13 eV. The relaxed TaCl(NH2) is taken as the doublet in every method. The methods disagree on the spin of TaCl: the quintet is lower in PBE0-D3(BJ) and r²SCAN-D4, by up to 0.22 eV. The relaxed TaCl is taken as the triplet in every method. Its own record has more doubts.", "ωB97M-V": 3.92, "PBE0-D3(BJ)": 4.11, "r²SCAN-D4": 4.26, "B2GP-PLYP-D3(BJ)": 4.03, "CCSD(T)": 3.84}, {"member": "e⁻ + Ta(NH2)2 → Ta(NH2) + NH2⁻ (X = NH2, amido)", "note": "In the reference determinant of B2GP-PLYP-D3(BJ), Ta(NH2) is a mixture of spins (⟨S²⟩ is 2.20, against 2.00 for a pure triplet), which makes B2GP-PLYP-D3(BJ) less sure.", "ωB97M-V": 3.71, "PBE0-D3(BJ)": 3.78, "r²SCAN-D4": 3.75, "B2GP-PLYP-D3(BJ)": 3.81, "CCSD(T)": 3.65}], "agreement": {"margin": 0.05, "all methods": {"on_each_member's_sign": {"agree": 3, "disagree": 0}, "on_each_pair's_order": {"agree": 1, "disagree": 0, "too_close_to_tell": 2}}, "PBE0-D3(BJ) against ωB97M-V": {"on_each_member's_sign": {"agree": 3, "disagree": 0}, "on_each_pair's_order": {"agree": 3, "disagree": 0}, "mean_difference": 0.147, "mean_absolute_difference_as_percent_of_the_mean_size": 3.8, "mean_absolute_difference_in_changes_between_members_as_percent_of_their_mean_size": 57.1}, "r²SCAN-D4 against ωB97M-V": {"on_each_member's_sign": {"agree": 3, "disagree": 0}, "on_each_pair's_order": {"agree": 2, "disagree": 0, "too_close_to_tell": 1}, "mean_difference": 0.257, "mean_absolute_difference_as_percent_of_the_mean_size": 6.7, "mean_absolute_difference_in_changes_between_members_as_percent_of_their_mean_size": 166.7}, "B2GP-PLYP-D3(BJ) against ωB97M-V": {"on_each_member's_sign": {"agree": 3, "disagree": 0}, "on_each_pair's_order": {"agree": 3, "disagree": 0}, "mean_difference": 0.103, "mean_absolute_difference_as_percent_of_the_mean_size": 2.7, "mean_absolute_difference_in_changes_between_members_as_percent_of_their_mean_size": 4.8}, "CCSD(T) against ωB97M-V": {"on_each_member's_sign": {"agree": 3, "disagree": 0}, "on_each_pair's_order": {"agree": 2, "disagree": 0, "too_close_to_tell": 1}, "mean_difference": -0.0867, "mean_absolute_difference_as_percent_of_the_mean_size": 2.3, "mean_absolute_difference_in_changes_between_members_as_percent_of_their_mean_size": 28.6}}}, {"quantity": "the threshold at 0 K of dissociative ionisation, in eV", "methods_and_checks": ["A threshold is the least energy that an electron has to bring for the parts at rest, with no barrier or resonance calculated, and a negative one means that the step gives out energy. Single points in PySCF, in a triple-zeta basis with diffuse functions (quadruple zeta for CCSD(T)), on ωB97X-D3(BJ) structures, with a shared spin–orbit shift and, unless the value is vertical, zero-point energy. A member may never have been made. Each ion has the lowest form that any start reached. Other isomers weren't searched for, and may lie lower. The check that follows covers only the members that are marked as within it. On 16 measured thresholds of dissociative ionisation (of halomethanes, three hydrides and three carbonyls), ωB97M-V is off by a mean of 0.25 eV (2.1%), which passes the limit of 3% that was set beforehand, as do its trends."], "members": [{"member": "e⁻ + TaF(NH2) → TaF⁺ + NH2 + 2 e⁻ (X = F)", "note": "The methods disagree on the spin of TaF(NH2): the quartet is lower in PBE0-D3(BJ), by up to 0.08 eV. The relaxed TaF(NH2) is taken as the doublet in every method. In the reference determinant of B2GP-PLYP-D3(BJ), TaF(NH2) is a mixture of spins (⟨S²⟩ is 1.31, against 0.75 for a pure doublet), which makes B2GP-PLYP-D3(BJ) less sure.", "ωB97M-V": 12.24, "PBE0-D3(BJ)": 11.99, "r²SCAN-D4": 12.07, "B2GP-PLYP-D3(BJ)": 12.14, "CCSD(T)": 12.13}, {"member": "e⁻ + TaCl(NH2) → TaCl⁺ + NH2 + 2 e⁻ (X = Cl)", "note": "The methods disagree on the spin of TaCl(NH2): the quartet is lower in PBE0-D3(BJ) and r²SCAN-D4, by up to 0.13 eV. The relaxed TaCl(NH2) is taken as the doublet in every method. In ωB97M-V, TaCl(NH2) is a mixture of spins (⟨S²⟩ is 0.95, against 0.75 for a pure doublet), and no energy is corrected for that.", "ωB97M-V": 12.2, "PBE0-D3(BJ)": 11.92, "r²SCAN-D4": 11.96, "B2GP-PLYP-D3(BJ)": 12.09, "CCSD(T)": 12.11}, {"member": "e⁻ + Ta(NH2)2 → Ta(NH2)⁺ + NH2 + 2 e⁻ (X = NH2, amido)", "note": "The doublet of Ta(NH2)⁺ lies too close to its quartet to be sure of its spin.", "ωB97M-V": 11.39, "PBE0-D3(BJ)": 11.08, "r²SCAN-D4": 11.07, "B2GP-PLYP-D3(BJ)": 11.34, "CCSD(T)": 11.37}], "agreement": {"margin": 0.05, "all methods": {"on_each_member's_sign": {"agree": 3, "disagree": 0}, "on_each_pair's_order": {"agree": 2, "disagree": 0, "too_close_to_tell": 1}}, "PBE0-D3(BJ) against ωB97M-V": {"on_each_member's_sign": {"agree": 3, "disagree": 0}, "on_each_pair's_order": {"agree": 2, "disagree": 0, "too_close_to_tell": 1}, "mean_difference": -0.28, "mean_absolute_difference_as_percent_of_the_mean_size": 2.3, "mean_absolute_difference_in_changes_between_members_as_percent_of_their_mean_size": 7.1}, "r²SCAN-D4 against ωB97M-V": {"on_each_member's_sign": {"agree": 3, "disagree": 0}, "on_each_pair's_order": {"agree": 2, "disagree": 0, "too_close_to_tell": 1}, "mean_difference": -0.243, "mean_absolute_difference_as_percent_of_the_mean_size": 2.0, "mean_absolute_difference_in_changes_between_members_as_percent_of_their_mean_size": 17.6}, "B2GP-PLYP-D3(BJ) against ωB97M-V": {"on_each_member's_sign": {"agree": 3, "disagree": 0}, "on_each_pair's_order": {"agree": 2, "disagree": 0, "too_close_to_tell": 1}, "mean_difference": -0.0867, "mean_absolute_difference_as_percent_of_the_mean_size": 0.7, "mean_absolute_difference_in_changes_between_members_as_percent_of_their_mean_size": 7.1}, "CCSD(T) against ωB97M-V": {"on_each_member's_sign": {"agree": 3, "disagree": 0}, "on_each_pair's_order": {"agree": 2, "disagree": 0, "too_close_to_tell": 1}, "mean_difference": -0.0733, "mean_absolute_difference_as_percent_of_the_mean_size": 0.6, "mean_absolute_difference_in_changes_between_members_as_percent_of_their_mean_size": 10.6}}}, {"quantity": "the threshold at 0 K of dissociative attachment, with the electron on what remains, in eV", "methods_and_checks": ["A threshold is the least energy that an electron has to bring for the parts at rest, with no barrier or resonance calculated, and a negative one means that the step gives out energy. Single points in PySCF, in a triple-zeta basis with diffuse functions (quadruple zeta for CCSD(T)), on ωB97X-D3(BJ) structures, with a shared spin–orbit shift and, unless the value is vertical, zero-point energy. A member may never have been made. Each ion has the lowest form that any start reached. Other isomers weren't searched for, and may lie lower. Thresholds of attachment aren't checked against measurements."], "members": [{"member": "e⁻ + TaF(NH2) → TaF⁻ + NH2 (X = F)", "note": "The methods disagree on the spin of TaF(NH2): the quartet is lower in PBE0-D3(BJ), by up to 0.08 eV. The relaxed TaF(NH2) is taken as the doublet in every method. In the reference determinant of B2GP-PLYP-D3(BJ), TaF(NH2) is a mixture of spins (⟨S²⟩ is 1.31, against 0.75 for a pure doublet), which makes B2GP-PLYP-D3(BJ) less sure.", "ωB97M-V": 3.94, "PBE0-D3(BJ)": 3.85, "r²SCAN-D4": 3.95, "B2GP-PLYP-D3(BJ)": 4.02, "CCSD(T)": 3.85}, {"member": "e⁻ + TaCl(NH2) → TaCl⁻ + NH2 (X = Cl)", "note": "The methods disagree on the spin of TaCl(NH2): the quartet is lower in PBE0-D3(BJ) and r²SCAN-D4, by up to 0.13 eV. The relaxed TaCl(NH2) is taken as the doublet in every method. In ωB97M-V, TaCl(NH2) is a mixture of spins (⟨S²⟩ is 0.95, against 0.75 for a pure doublet), and no energy is corrected for that.", "ωB97M-V": 3.47, "PBE0-D3(BJ)": 3.43, "r²SCAN-D4": 3.53, "B2GP-PLYP-D3(BJ)": 3.51, "CCSD(T)": 3.41}, {"member": "e⁻ + Ta(NH2)2 → Ta(NH2)⁻ + NH2 (X = NH2, amido)", "ωB97M-V": 4.22, "PBE0-D3(BJ)": 4.04, "r²SCAN-D4": 4.07, "B2GP-PLYP-D3(BJ)": 4.33, "CCSD(T)": 4.07}], "agreement": {"margin": 0.05, "all methods": {"on_each_member's_sign": {"agree": 3, "disagree": 0}, "on_each_pair's_order": {"agree": 3, "disagree": 0}}, "PBE0-D3(BJ) against ωB97M-V": {"on_each_member's_sign": {"agree": 3, "disagree": 0}, "on_each_pair's_order": {"agree": 3, "disagree": 0}, "mean_difference": -0.103, "mean_absolute_difference_as_percent_of_the_mean_size": 2.7, "mean_absolute_difference_in_changes_between_members_as_percent_of_their_mean_size": 18.7}, "r²SCAN-D4 against ωB97M-V": {"on_each_member's_sign": {"agree": 3, "disagree": 0}, "on_each_pair's_order": {"agree": 3, "disagree": 0}, "mean_difference": -0.0267, "mean_absolute_difference_as_percent_of_the_mean_size": 1.9, "mean_absolute_difference_in_changes_between_members_as_percent_of_their_mean_size": 28.0}, "B2GP-PLYP-D3(BJ) against ωB97M-V": {"on_each_member's_sign": {"agree": 3, "disagree": 0}, "on_each_pair's_order": {"agree": 3, "disagree": 0}, "mean_difference": 0.0767, "mean_absolute_difference_as_percent_of_the_mean_size": 2.0, "mean_absolute_difference_in_changes_between_members_as_percent_of_their_mean_size": 9.3}, "CCSD(T) against ωB97M-V": {"on_each_member's_sign": {"agree": 3, "disagree": 0}, "on_each_pair's_order": {"agree": 3, "disagree": 0}, "mean_difference": -0.1, "mean_absolute_difference_as_percent_of_the_mean_size": 2.6, "mean_absolute_difference_in_changes_between_members_as_percent_of_their_mean_size": 12.0}}}]}